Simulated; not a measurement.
{"formula": "Ta4NiP", "space_group": "P4/mcc", "property": "surface energy and work function", "of": {"face": "(1 0 0)", "termination": "half a plane of P, with Ta at 1.00 Å beneath it as cut"}, "method": {"name": "r²SCAN on a slab", "program": "dft", "known_error": "In our r²SCAN tests, work functions were 0.2 eV too low on average and up to 0.7 (37 faces of 16 crystals), and five elements' mean surface energies within 21% of measurement; compounds' are untested."}, "notes": ["The surface stress is rough: in our test on one face of a metal, it went from 0.8 to 1.9 N/m with the mesh and the thickness.", "The cut leaves half of one plane on each side, and a face that ends in a whole plane can have very different values.", "The cut breaks 33.1 Ta–Ta (2.81 to 3.26 Å), 26.5 Ta–P (2.61 Å) and 6.6 P–P (2.46 Å) bonds per nm², for the two new faces together.", "The slab is bare and stoichiometric. A learned potential (PET-OMat) chose its cut and starting positions, from which r²SCAN relaxed it. A reconstruction may have been missed, and no other thickness was tried.", "The values leave out spin–orbit coupling.", "The remaining notes are on the crystal's structure and ground state.", "A real form can lie above another if it is made at high pressure or temperature. DFT can also misrank two forms, as r²SCAN puts rutile above anatase, and hcp Co above bcc."], "caution": "The crystal's structure or ground state is in some doubt; see the notes after the results.", "values": {"surface_energy_J_per_m2": 2.54, "work_function_eV": 4.33, "tensile_surface_stress_averaged_over_directions_N_per_m": 2.7, "outer_atoms_move_out_from_slab_middle_A": {"P": -0.11}}, "structure": {"cell": {"a": 6.13, "c": 4.923}, "sites": [["Ta", "8m", 0.1612, 0.3365, 0], ["Ni", "2a", 0, 0, 0.25], ["P", "2c", 0.5, 0.5, 0.25]], "relaxed_in": "r²SCAN", "starting_structure": "a calculated one from the Materials Project", "slab": {"atoms": 24, "thickness_A": 12.3, "surface_cell": {"a": 4.92, "b": 6.13, "gamma": 90.0}}}, "ground_state": {"method": "r²SCAN", "program": "dft", "energy_above_hull_meV_per_atom": 129, "magnetic_order": "none"}, "notes_on_the_results": {"notes": ["Another cut of this face gives 2.78 J/m², as the mean of its two sides.", "The remaining notes are on the crystal's structure and ground state.", "The crystal lies 129 meV per atom above another structure of this formula, one from our own calculations in space group P4/nbm."]}, "run_times": {"this_property": ["The learned potential PET-OMat, first guess at the structure, which DFT may not use (12 atoms): 9 s on 4 vCPUs (Intel Xeon).", "The learned potential PET-OMat, screening and relaxations of candidate slabs, 3 runs (at most 112 atoms): from 34 s (1 face) to 3.8 min (13 faces) on 16 vCPUs (AMD EPYC), summing to 5.3 min.", "r²SCAN relaxation in a fixed cell, 5 runs (cell with vacuum): from 34 s (24 atoms, 48 k-points, 6 steps) to 2.5 min (72 atoms, 25 k-points, 7 steps) on 16 vCPUs (AMD EPYC), summing to 5.5 min.", "r²SCAN single point, 9 runs: from 9 s (12 atoms, 1,134 k-points) to 1.8 min (72 atoms, 49 k-points, cell with vacuum) on 16 vCPUs (AMD EPYC), summing to 6.2 min.", "Together these used 4.5 vCPU-hours.", "These runs were for 5 cuts of its faces together."]}}